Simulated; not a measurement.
{"formula": "MgNi7Sb2", "space_group": "I4/mmm", "property": "electric field gradients and quadrupole couplings", "method": {"name": "r²SCAN", "program": "our DFT code", "known_error": "In our tests on 74 crystals, none a known magnet or with a U, 83 quadrupole couplings lay typically 10% from the measured ones, but small ones can be far off, and in four salts with nearly degenerate d orbitals Fe's Mössbauer splittings were mostly 1.6 to 3 times too large."}, "notes": ["The gradients are for atoms at rest. Vzz is the tensor's principal value of largest size. A coupling is the size of eQVzz/h, for the isotope's tabulated quadrupole moment Q (Stone, IAEA, INDC(NDS)-0833, 2021). A site's number counts its element's sites in the structure's order.", "Spin–orbit coupling is left out, which can move the gradients at and beside Sb. In our tests it moved some heavy elements' by next to nothing, and Bi's in Bi₂Se₃ by over half.", "The gradients are those of the magnetic state, whose order, uneven filling of the orbitals or slight distortion can give a site a gradient or an asymmetry that the structure's symmetry forbids. Where it makes a site's atoms differ, the largest is given. An NQR line leaves out the hyperfine field of that order, which would split it."], "caution": "Some of these results are doubtful; see the notes after them.", "values": {"sites": {"Mg": {"Vzz_1e21_V_per_m2": -0.29, "asymmetry": 0.0, "isotope": "25Mg", "quadrupole_coupling_size_MHz": 1.41, "highest_NQR_line_MHz": 0.424}, "Ni1": {"Vzz_1e21_V_per_m2": 0.04, "asymmetry": 0.0, "isotope": "61Ni", "quadrupole_coupling_size_MHz": 0.174, "highest_NQR_line_MHz": 0.087}, "Ni2": {"Vzz_1e21_V_per_m2": 3.12, "asymmetry": 0.0, "isotope": "61Ni", "quadrupole_coupling_size_MHz": 12.2, "highest_NQR_line_MHz": 6.11}, "Ni3": {"Vzz_1e21_V_per_m2": -2.23, "asymmetry": 0.37, "isotope": "61Ni", "quadrupole_coupling_size_MHz": 8.72, "highest_NQR_line_MHz": 4.46}, "Sb": {"Vzz_1e21_V_per_m2": -9.5, "asymmetry": 0.0, "Vzz_axis": "along c", "isotope": "121Sb", "quadrupole_coupling_size_MHz": 125, "highest_NQR_line_MHz": 37.4}}}, "structure": {"cell": {"a": 3.618, "c": 21.394}, "sites": [["Mg", "2a", 0, 0, 0], ["Ni", "2b", 0, 0, 0.5], ["Ni", "4d", 0, 0.5, 0.25], ["Ni", "8g", 0, 0.5, 0.0836], ["Sb", "4e", 0, 0, 0.3331]], "relaxed_in": "r²SCAN", "starting_structure": "a guess, made by putting other elements into a known structure and scaling its cell"}, "ground_state": {"method": "r²SCAN", "program": "our DFT code", "energy_above_hull_meV_per_atom": 164, "magnetic_order": "ferromagnetic", "kind_of_order_is_decided_in_this_method": false}, "notes_on_the_results": {"notes": ["By Löwdin's projections, Sb's p orbital along the axis of Vzz holds 1.29 electrons, and the two across it 1.19 each on average. These counts move charge from anions to cations, so they compare only between sites with like neighbours, and to about 0.03 electron. In our tests an imbalance of under 0.2 electron followed the gradient poorly.", "The gradient at Ni1, Ni2 and Ni3 is less sure than the known error says. In our repeats of gradients over 0.3 × 10²¹ V/m² that passed our other checks, our DFT code's and VASP's sizes differed by over a quarter at 17 of 48 sites of Ni and 12 of 44 of Ir, against 4% of all others.", "At Mg, Ni1, Ni2 and Ni3, a coarser mesh of k-points may change the gradient by up to a quarter, or by 0.04 × 10²¹ V/m² where it is small.", "The remaining notes are on the crystal's structure and ground state.", "The magnetic order is undecided, since the lowest states are too close to rank with confidence. DFT often gives a metal weak moments that the real one lacks, so this one's may not be real."]}, "run_times": {"this_property": ["Our DFT code, r²SCAN single point with electric field gradients, 2 runs (10 atoms, spin-polarised): 59 s (1,323 k-points) and 1.7 min (3,125 k-points) on 16 vCPUs (AMD EPYC).", "Our DFT code, r²SCAN single point (10 atoms, 784 k-points, spin-polarised): 46 s on 16 vCPUs (AMD EPYC).", "Together these used 55 vCPU-minutes."]}}